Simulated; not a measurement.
{"formula": "Hf2TiN2", "space_group": "C2/m", "property": "dilute substitutional solute", "of": {"solute": "Cu"}, "method": {"name": "r²SCAN supercell, relaxed in a fixed cell and corrected for its strain", "program": "dft", "known_error": "In pure non-magnetic metals, plain r²SCAN missed 22 measured heats of solution by 0.13 eV on average and up to 0.5, 32 changes of volume by 0.6 Å³ and up to 3.8, with transition metals' the worst, and 18 bindings with a vacancy by 0.07 eV and up to 0.2, and all three heats at saturation were 0.3 to 0.7 eV too high; no compound was checked."}, "notes": ["One atom of Cu took the place of one of Ti or N or Hf in a supercell of 60 atoms that repeats every 9.3 Å, and the atoms were relaxed in the fixed cell. Each of five unlike sites was calculated.", "An element's sites are numbered in the order in which the structure lists them.", "The values leave out spin–orbit coupling."], "values": {"replaces": "Ti", "heat_of_solution_from_its_element_eV": 1.91, "chemical_potential_of_the_replaced_atom_for_that_heat_from_its_element_eV": -0.54, "heat_of_solution_at_saturation_eV": 2.12, "change_of_volume_Å3_per_solute_atom": -1.2}, "structure": {"cell": {"a": 10.046, "b": 4.618, "c": 6.15, "beta": 114.09}, "sites": [["Hf", "4i", 0.0182, 0, 0.2659], ["Hf", "4i", 0.3258, 0, 0.8957], ["Ti", "4i", 0.3525, 0, 0.3972], ["N", "4i", 0.1696, 0, 0.0856], ["N", "4i", 0.4943, 0, 0.7496]], "relaxed_in": "r²SCAN", "starting_structure": "a calculated one from the Alexandria database"}, "ground_state": {"method": "r²SCAN", "program": "dft", "energy_above_hull_meV_per_atom": 28, "magnetic_order": "none"}, "notes_on_the_results": {"notes": ["Its heat of solution on Ti is 1.91 eV, counted from fcc Cu (space group Fm-3m). By these energies the host lies above a mixture of other phases, and so can't grow in equilibrium. The conditions that those would set stand in for its growth, and of them the one that favours the solute most is taken, with a chemical potential, counted from the element at 0 K, of −0.54 eV for Ti, in equilibrium with solid Hf₃N₂ from the Materials Project, solid HfTi₂N₂ from Alexandria and solid HfN from OQMD. The heat would be 2.75 eV on N1, 2.82 eV on Hf1, 2.92 eV on N2 and 3.00 eV on Hf2, in the growth that favours each. So those differences needn't be site preferences. The Cu prefers the site of Ti to that of Hf1 by 0.91 eV where the host is grown poorest in Ti or Hf, and the site of Ti to that of N1 by 0.59 eV where it is poorest in N. At saturation the heat on Ti is 2.12 eV, with chemical potentials, counted from the elements at 0 K, of −0.21 eV for Cu and −0.54 eV for Ti, in equilibrium with solid Hf₃N₂ from the Materials Project, solid HfTi₂N₂ from Alexandria, solid HfN from OQMD and solid Hf₄CuN₂ from Alexandria. That heat depends on how stable solid HfTi₂N₂, solid HfN and solid Hf₄CuN₂ really are, for which only a predicted structure was used. The higher the heat at saturation, the less dissolves. The host lies 28 meV per atom above its competing phases of other formulas, and is taken as level with them for the chemical potentials, which is a convention: setting them by the host and some of those phases could move a heat by many times that much.", "With the Cu on Ti, relaxing moves the nearest atoms: 3 N by 0.06 Å outwards on average. The Cu ends 0.62 Å off the site, and as nearest neighbours has 2 N at 2.06 to 2.12 Å. By the cell's stress and the host's bulk modulus, each atom of Cu would shrink the crystal by 1.2 Å³, or 9% of a mean atom's volume. The Cu has next to no moment.", "On N1 the Cu would change the volume by +12.5 Å³, and has 1 Ti at 2.27 Å and 5 Hf at 2.38 to 2.44 Å. On Hf1 it would change the volume by −1.4 Å³, ends 0.72 Å off the site, and has 3 N at 2.49 to 2.55 Å, 3 Ti at 2.60 to 2.84 Å and 1 Hf at 2.64 Å. On N2 it would change the volume by +12.0 Å³, and has 2 Ti at 2.22 to 2.28 Å and 4 Hf at 2.42 to 2.52 Å. On Hf2 it would change the volume by +0.2 Å³, ends 1.01 Å off the site, and has 3 N at 2.24 to 2.64 Å and 3 Ti at 2.52 to 2.58 Å.", "No site between the atoms was calculated. Each cell was relaxed again after the Cu had been pushed 0.3 Å off its place, so that no symmetry could hold it. That gained no more than 0.02 eV. A lower form may still have been missed. Zero-point motion and the entropy of vibrations are left out."]}, "run_times": {"this_property": ["Choice of a supercell: 3 s on 16 vCPUs (AMD EPYC).", "r²SCAN single point (10 atoms, 1,134 k-points): 52 s on 16 vCPUs (AMD EPYC).", "r²SCAN single point, 12 runs: from 39 s (10 atoms, 1,134 k-points) to 9.4 min (60 atoms, 189 k-points, spin-polarised) on 16 vCPUs, summing to 37 min.", "r²SCAN relaxation in a fixed cell, 16 runs (60 atoms, 3×3×3 k-mesh): from 42 s (4 steps) to 6.4 min (9 steps) on 16 vCPUs, summing to 32 min.", "Together these used 19 vCPU-hours.", "Its runs, timed or not, include those on the perfect crystal, but not any shared ones behind its elements' energies and its competing phases."]}}